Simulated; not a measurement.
{"formula": "LuS", "space_group": "Fm-3m", "property": "orbital make-up of the electronic states", "method": {"name": "r²SCAN, with Löwdin's projections of the states", "program": "our DFT code", "known_error": "In our tests on 61 crystals, our DFT code and VASP agreed within 0.05 eV on a centre and 1 point on a share nine times in ten, but another choice of orbitals often changes a share by 10 to 60% of itself, and typically moves a centre by 0.1 eV, or by 0.3 for an early metal's d and 0.7 for a metal's p."}, "notes": ["Our DFT code projects the states on free atoms' orbitals, made orthogonal by Löwdin's method, and our own script averages over energy, so counts and shares are approximate.", "A shell's centre is the mean energy of the middle 80% of its filled states, over all its element's atoms, and its marks are the means around their 10% and 90% points. Its count includes its share of the bonds, so a formally empty shell has one too.", "Energies are from the Fermi level, and states are counted down to −12 eV, or −17 for Lu 5d and S 3p. A shell may have gaps between its marks, so its centre is a mean and needn't be a level. Weight in a distant band can pull a mark far out, and the centre too.", "Densities of states are of both spins, and are converged to about 5%, except beside narrow peaks and in dips. Those at the Fermi level are averaged over about 0.1 eV, so beside a steep edge they take in its tail.", "The rest of the states lies in shells that aren't named, such as most elements' outer s, or in no orbital, as between the atoms. Most metals' empty p shells aren't projected on, so their neighbours' counts and shares take in part of that weight.", "The d shell of Lu is wide enough to take in part of the neighbours' states, so its weight in the filled states and at the Fermi level can be too high.", "r²SCAN puts Lu's filled 4f levels too high, so their centre is too shallow.", "These states are calculated without spin–orbit coupling, which would split Lu 4f."], "structure": {"cell": {"a": 5.361}, "sites": [["Lu", "4a", 0, 0, 0], ["S", "4b", 0.5, 0.5, 0.5]], "relaxed_in": "r²SCAN", "starting_structure": "a measured one from the Crystallography Open Database"}, "values": {"filled_shells": {"Lu 5d": {"electrons_per_atom": 2.4, "centre_eV": null, "lower_mark_eV": null, "upper_mark_eV": -0.4}, "Lu 4f": {"electrons_per_atom": 14.0, "centre_eV": -6.25, "lower_mark_eV": -6.5, "upper_mark_eV": -6.0}, "S 3p": {"electrons_per_atom": 4.6, "centre_eV": -6.13, "lower_mark_eV": -7.6, "upper_mark_eV": -4.8}}, "states_at_the_fermi_level_per_eV_per_atom": 0.41, "mean_states_per_eV_per_atom_in_ranges_from_the_fermi_level": {"−1.5 to 0 eV": 0.27, "−0.3 to 0 eV": 0.39, "0 to 0.3 eV": 0.42, "0 to 1.5 eV": 0.51}, "shares_at_the_fermi_level_percent": {"Lu 5d": 80, "S 3p": 9, "the rest": 11}, "states_at_the_fermi_level_per_eV_per_atom_of_its_element": {"Lu 5d": 0.65, "Lu 4f": 0.003, "S 3p": 0.075}}, "ground_state": {"method": "r²SCAN", "program": "our DFT code", "energy_above_hull_meV_per_atom": 0, "magnetic_order": "none"}, "notes_on_the_results": {"notes": ["Part of Lu 5d lies far down, among the s bands, which pull its lower mark down to −13.7 eV, and can pull its centre too, which comes out at −5.05 eV, so neither is given as a value.", "Within 1.5 eV of the Fermi level the density of states, per eV and atom and averaged over about 0.1 eV, is highest (0.71) at the upper end of that range. Within 1.5 eV of the Fermi level it is lowest (0.15) at the lower end of that range."]}, "run_times": {"this_property": ["Our DFT code, r²SCAN single point with density of states (2 atoms, 11×11×11 k-mesh, 21×21×21 k-mesh for the density of states): 6 s on 4 vCPUs (AMD EPYC)."]}}